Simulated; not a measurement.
{"formula": "Pd5ZnAs", "space_group": "P4/mmm", "property": "optical response and colour of a metal", "method": {"name": "r²SCAN", "program": "dft", "known_error": "In our tests on 21 metals, its reflectance near 633 nm missed the measured one by 4 percentage points in the median, but by 19 to 28 in copper, TiN and AuAl₂, and in an earlier test by 38 in VN."}, "notes": ["The spectrum is that of independent particles, without local fields or spin–orbit coupling. The free electrons' damping isn't calculated, but taken as 0.1 eV. The transitions between bands are smeared by 0.1 eV, and their lifetimes, which would smooth peaks and dips, are left out.", "A reflectance is a flat surface's at normal incidence, and the colour is that of its mirror reflection in daylight. They and ε are means over polarisations. The film is free-standing and has that mean ε, and the sunlight is AM1.5G. The sphere is far smaller than the wavelength, and a value for a range is a mean over photon energy.", "The lowest plasmon is taken as the first energy at which ε₁ rises through zero with an ε₂ under 2, or under 5 if that zero is sharp."], "values": {"unscreened_plasma_energy_of_free_electrons_eV": 4.92, "least_unscreened_plasma_energy_over_polarisations_eV": 4.65, "polarisation_of_plasmon_and_onset": "along c", "lowest_plasmon_eV": null, "interband_onset_eV": null, "reflectance_percent": {"450 nm": 59, "550 nm": 61, "633 nm": 61, "650 nm": 61}, "permittivity_at_633_nm": {"ε1": -5.0, "ε2": 24}, "interband_ε2": {"0.5 eV": 17, "0.75 eV": 26, "1 eV": 33, "1.25 eV": 39, "1.5 eV": 35, "2 eV": 23, "3 eV": 11, "5 eV": 4.6}, "plasmonic_quality_−ε1/ε2_at_633_nm": 0.21, "colour_CIELAB": {"L*": 82, "a*": -1, "b*": 2, "C*": 2}, "sunlight_absorbed_by_an_opaque_piece_percent": 38, "daylight_through_a_10_nm_film_percent": 20, "width_of_hyperbolic_range_eV": 0.0, "absorption_of_a_small_sphere_in_water_um2_per_um3": {"400 to 700 nm": 16, "700 to 1350 nm": 4.0}, "mean_interband_ε2_from_800_to_2500_nm": 32}, "structure": {"cell": {"a": 3.96, "c": 6.862}, "sites": [["Pd", "1a", 0, 0, 0], ["Pd", "4i", 0, 0.5, 0.2798], ["Zn", "1c", 0.5, 0.5, 0], ["As", "1b", 0, 0, 0.5]], "relaxed_in": "r²SCAN", "starting_structure": "a calculated one, made by putting other elements into a structure from the Materials Project or the Crystallography Open Database and relaxing it with the learned potential PET-OMat"}, "ground_state": {"method": "r²SCAN", "program": "dft", "energy_above_hull_meV_per_atom": 0, "magnetic_order": "none"}, "notes_on_the_results": {"notes": ["The free electrons' plasma energy is 4.92 eV (4.6 across c and 5.4 along c). The plasmon is given for light polarised along c, where the crystal conducts best. That polarisation's ε₁ first rises through zero at 0.86 eV, but with an ε₂ of 24 that is too damped to count as a plasmon. That polarisation has no plasmon up to 24 eV.", "Up to 8 eV, the mean ε₂ of the transitions between bands has local peaks of 41 at 1.2 eV and 4.5 at 7.1 eV. For light polarised along c, the ε₂ of the transitions between bands is already over 1 at 0.3 eV, the lowest energy that is looked at, so no onset is given.", "Between 0.5 and 5 eV, a small sphere of it in water absorbs with its most prominent peak at 4.72 eV, where its cross-section for each volume is 94 μm² per μm³ and ε is −1.4 + 4.3i for the polarisation that absorbs most. The sphere's plasmon needs ε₁ near −3.5 and a small ε₂.", "From 5.04 eV to 5.60 eV, ε₁ is negative for one polarisation and positive for another, and that is the widest of several such stretches. But to count as hyperbolic it has to be larger in size than ε₂ in both, and no such range is 0.05 eV wide. Within that stretch it comes nearest at 5.40 eV, where ε is −0.73 + 4.7i across c and 1.2 + 5.1i along c."]}, "run_times": {"this_property": ["r²SCAN single point with independent-particle optics (7 atoms, 576 k-points, 59 empty bands): 6.1 min on 4 vCPUs (AMD EPYC)."]}}